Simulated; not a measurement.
{"formula": "TiNiRhGe", "space_group": "I-4m2", "property": "plasma frequency and Fermi velocity", "method": {"name": "r²SCAN", "program": "The DFT code and BoltzTraP2 26.3.1", "known_error": "In our tests on 28 metals, its plasma frequencies missed the measured ones by 13% in the median and were mostly too high, most of all in the magnets Fe and FeSn, at 1.7 and 2.6 times the measured."}, "notes": ["BoltzTraP2 interpolated the bands from 851 irreducible k-points. The sums over the Fermi surface are at 300 K, without spin–orbit coupling. The plasma frequency is Drude's, unscreened. All electrons are taken to have one mean free path λ, which isn't calculated. Correlations that make electrons heavier are left out.", "These are the figures of the magnetic order that is given, and can change much with that order.", "The remaining notes are on the crystal's structure and ground state.", "r²SCAN can give a metal moments that are too large, or that the real one lacks, and can choose the wrong order."], "structure": {"cell": {"a": 3.907, "c": 7.022}, "sites": [["Ti", "2a", 0, 0, 0], ["Ni", "2c", 0, 0.5, 0.25], ["Rh", "2d", 0, 0.5, 0.75], ["Ge", "2b", 0, 0, 0.5]], "relaxed_in": "r²SCAN", "starting_structure": "a calculated one from the Alexandria database"}, "values": {"plasma_frequency_eV": 1.77, "rms_fermi_velocity_1e5_m_per_s": 3.4, "resistivity_times_mean_free_path_1e-16_ohm_m2": 59.1, "lowest_plasma_frequency_eV": 1.35, "highest_plasma_frequency_eV": 2.39, "resistivity_times_mean_free_path_along_best_axis_1e-16_ohm_m2": 37.3, "resistivity_times_mean_free_path_along_worst_axis_1e-16_ohm_m2": 83.6, "spin_polarisation_of_current_percent": -36}, "ground_state": {"method": "r²SCAN", "program": "dft", "energy_above_hull_meV_per_atom": 82, "magnetic_order": "ferromagnetic"}, "notes_on_the_results": {"notes": ["The plasma frequency is 1.35 eV in the ab plane and 2.39 along c, with a root mean square of 1.77.", "The resistivity times λ is 83.6 × 10⁻¹⁶ Ω m² in the ab plane and 37.3 along c, with a harmonic mean of 59.1.", "The mean plasma frequency is 1.00 eV for the majority spin and 1.46 eV for the minority spin, which add in squares. In these sums the two spins have 0.08 and 0.06 states per eV and atom, with root-mean-square velocities of 2.53 and 4.35 × 10⁵ m/s. With one relaxation time, the current's spin polarisation is 36%, in favour of the minority spin."]}, "run_times": {"this_property": ["r²SCAN single point with band energies, 5 runs (4 atoms, 3,888 k-points, spin-polarised): from 15 s (bands at 330 k-points) to 18 s (bands at 851 k-points) on 16 vCPUs, summing to 82 s.", "BoltzTraP2, band interpolation and Boltzmann transport, 3 runs (4 atoms): from 8 s (8 bands, 163 irreducible k-points) to 14 s (7 bands, 851 irreducible k-points) on 4 vCPUs (AMD EPYC), summing to 35 s.", "Together these used 24 vCPU-minutes."]}}